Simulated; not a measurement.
{"formula": "W2RhPt5", "space_group": "Amm2", "property": "orbital make-up of the electronic states", "method": {"name": "r²SCAN, with Löwdin's projections of the states", "program": "our DFT code", "known_error": "In our tests on 61 crystals, our DFT code and VASP agreed within 0.05 eV on a centre and 1 point on a share nine times in ten, but another choice of orbitals often changes a share by 10 to 60% of itself, and typically moves a centre by 0.1 eV, or by 0.3 for an early metal's d and 0.7 for a metal's p."}, "notes": ["Our DFT code projects the states on free atoms' orbitals, made orthogonal by Löwdin's method, and our own script averages over energy, so counts and shares are approximate.", "A shell's centre is the mean energy of the middle 80% of its filled states, over all its element's atoms, and its marks are the means around their 10% and 90% points. Its count includes its share of the bonds, so a formally empty shell has one too.", "Energies are from the Fermi level, and states are counted down to −12 eV, or −17 for W 5d. A shell may have gaps between its marks, so its centre is a mean and needn't be a level. Weight in a distant band can pull a mark far out, and the centre too.", "Densities of states are of both spins, and are converged to about 5%, except beside narrow peaks and in dips. Those at the Fermi level are averaged over about 0.1 eV, so beside a steep edge they take in its tail.", "The rest of the states lies in shells that aren't named, such as most elements' outer s, or in no orbital, as between the atoms. Most metals' empty p shells aren't projected on, so their neighbours' counts and shares take in part of that weight.", "These states are calculated without spin–orbit coupling, which would split Pt 5d and W 5d."], "values": {"filled_shells": {"W 5d": {"electrons_per_atom": 4.8, "centre_eV": -3.76, "lower_mark_eV": -6.9, "upper_mark_eV": -0.7}, "Rh 4d": {"electrons_per_atom": 8.3, "centre_eV": -3.0, "lower_mark_eV": -6.0, "upper_mark_eV": -0.7}, "Pt 5d": {"electrons_per_atom": 8.9, "centre_eV": -4.24, "lower_mark_eV": -6.7, "upper_mark_eV": -1.4}}, "states_at_the_fermi_level_per_eV_per_atom": 0.34, "mean_states_per_eV_per_atom_in_ranges_from_the_fermi_level": {"−1.5 to 0 eV": 0.71, "−0.3 to 0 eV": 0.59, "0 to 0.3 eV": 0.46, "0 to 1.5 eV": 0.92}, "shares_at_the_fermi_level_percent": {"W 5d": 40, "Pt 5d": 33, "Rh 4d": 14, "the rest": 13}, "states_at_the_fermi_level_per_eV_per_atom_of_its_element": {"W 5d": 0.55, "Rh 4d": 0.38, "Pt 5d": 0.18}}, "structure": {"cell": {"a": 4.591, "b": 5.488, "c": 9.576}, "sites": [["W", "2a", 0, 0, 0], ["W", "2b", 0.5, 0, 0.3367], ["Rh", "2a", 0, 0, 0.4943], ["Pt", "2b", 0.5, 0, 0.8394], ["Pt", "4d", 0, 0.2431, 0.2526], ["Pt", "4e", 0.5, 0.2444, 0.0822]], "relaxed_in": "r²SCAN", "starting_structure": "a calculated one from the Open Quantum Materials Database"}, "ground_state": {"method": "r²SCAN", "program": "our DFT code", "energy_above_hull_meV_per_atom": 65, "magnetic_order": "none"}, "notes_on_the_results": {"notes": ["Within 1.5 eV of the Fermi level the density of states, per eV and atom and averaged over about 0.1 eV, is highest (1.42) at +1.10 eV. Within 1.5 eV of the Fermi level it is lowest (0.34) at the Fermi level."]}, "run_times": {"this_property": ["Our DFT code, r²SCAN single point with density of states (8 atoms, 8×8×8 k-mesh, 14×14×14 k-mesh for the density of states): 61 s on 16 vCPUs (Intel Xeon)."]}}